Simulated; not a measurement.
{"material": "amorphous SiO₂/largely crystalline HfO₂ with an oxide layer of Ho, at 3.6×10¹⁴ cations/cm²", "family": "thinner and thicker dipole layers between amorphous silica and largely crystalline hafnia", "design": {"dopant": "Ho", "codopant": null, "share": 50, "cations": 4}, "added_cations_1e14_per_cm2": {"Ho": 3.63}, "method": "Learned potentials made this structure. NEP89 quenched the two films, and PET-MAD relaxed them, and then, with every mass set to 25 u, melted the middle of the stack at 5000 K, held it at 3200 K for 4.5 ps, cooled it to 1400 K in 9 ps and then to 100 K, and relaxed it. r²SCAN in our DFT code at 500 eV (PAW, Γ point, dipole correction) then relaxed it for up to 12 steps, towards 0.12 eV/Å. Atoms tagged 0 stayed where the potentials put them, and those tagged 2 moved as one body. The undoped stacks' and crystalline oxides' values were calculated beforehand in our DFT code, with the same PAW files. A threshold shift is the vacuum step of a blank, which is the same stack with a layer of HfO₂, less this stack's. The learned potential is poor for open 4f shells, so it melted Y in place of Ho, and only the DFT relaxation tells the two apart. There Ho is trivalent, with its 4f electrons held in the core, so their levels are left out of the gap. The blank's layer has as many cations as this one. What HSE06 adds to the blank is taken from a blank with eight. No cell was tested for whether bonds still join the silica to the hafnia.", "check_against_measurements": "At this dose the method failed its check. With La, Al and Y, mean shifts from the blank were 0.165 V off, where predicting no shift gives 0.166, though the three came out in the measured order. From the stack with no layer, which wasn't the check's zero, they were 0.05 V off. The measured values were interpolated or scaled from other doses, and the other elements and quantities are unchecked at this one. No measured shift was compared for Ho.", "limits": "There is no silicon channel, gate metal or fixed charge, and the layer was put at the interface by hand. The potentials have no explicit long-range electrostatics. PET-MAD's energies favour large dipoles more than r²SCAN's do, so it probably exaggerates differences between layers. The slab's free faces can set its gap. The melt's height is fixed by an assumed volume for each oxide, which the added thickness mostly repeats.", "note": "This is one small glass. Its step scatters from glass to glass by 0.6 to 1.2 V, depending on the layer, so only the mean of many is a prediction. A state's shares are as our DFT code divides it among the atoms, and another division would give other shares.", "caution": "Some of these results are doubtful; see the notes after them.", "zero_of_the_shifts": "The blank only adds HfO₂ to HfO₂, which should shift nothing, yet its vacuum step lies 0.21 ± 0.05 V from that of the stack with no layer, for an unknown cause. So the zero of these shifts is unsure by about that much, and those from the blank were mostly more negative than the measured ones. This layer's mean shift is negative from the blank and positive from the stack with no layer, so the calculation doesn't show which way it moves a threshold.", "threshold_shift_of_all_cells_V": {"mean": -0.063, "standard_error": 0.062, "cells": 128, "mean_from_the_stack_with_no_layer": 0.15}, "r2SCAN": {"vacuum_step_hafnia_less_silica_eV": -1.332, "slab_gap_eV": 3.668, "highest_filled_state_shares": {"O": 0.94, "Si": 0.03, "Hf": 0.0, "Ho": 0.03}, "lowest_empty_state_shares": {"O": 0.41, "Si": 0.0, "Hf": 0.58, "Ho": 0.0}, "threshold_shift_V": -0.588, "largest_force_left_eV_per_angstrom": 0.065, "dopants": {"Ho": {"effective_coordination_number": 5.05, "oxygen_bond_angstrom": 2.224, "share_of_its_oxygens_on_Si": 0.47, "share_of_its_oxygens_on_Hf": 0.65}}, "Si_O_Si_bridges": 42, "oxygens_on_one_Si": 12, "O_O_bonds": 0}, "structure_from_the_learned_potentials": {"cell_angstrom": [10.5, 10.5, 28.0], "elements": "O O O O O O O O Si O Si O O O Si O Si O O Si O Si O O Si Si Si O O O Si O O O Si O Si O O O Si O O O O O O O O Si Si Si Si O Si O O O O Si O O Si O Si O Si O O O Si Si Hf O O Hf Hf O O O O Hf O O O O O Hf O Hf O O O O Hf O O Hf O Hf O Hf O O O O O O Hf O O O O Hf Hf Hf O Hf O O Hf O O O Hf O Hf O O O Hf Hf O O Hf O Hf O O O Hf O Hf O O O O O Ho O Ho O Ho Ho", "tags": "0010101011011011001010000001111001010101011010001010001011110011101010112121222212122121111211212112121222112222121121221121221221221121111212111111111111", "positions_angstrom": [[5.346, 7.885, 5.628], [6.791, 5.822, 6.029], [0.117, 2.349, 11.792], [0.037, 2.566, 6.844], [5.907, 5.748, 12.091], [3.437, 4.273, 8.263], [8.367, 6.646, 11.446], [1.665, 0.792, 5.876], [5.301, 9.717, 11.166], [9.108, 0.82, 10.088], [1.586, 2.216, 6.638], [7.14, 4.994, 9.883], [2.323, 8.342, 11.861], [2.336, 8.826, 7.374], [7.536, 0.813, 9.684], [2.174, 3.45, 10.402], [7.77, 0.373, 6.476], [4.191, 5.452, 6.004], [9.646, 4.823, 12.964], [1.474, 7.513, 7.851], [6.696, 2.098, 10.36], [8.383, 5.905, 6.298], [7.542, 0.557, 8.072], [5.347, 9.317, 7.824], [9.937, 8.491, 6.088], [5.214, 8.133, 8.939], [2.143, 9.734, 6.013], [2.096, 4.19, 13.021], [6.788, 10.076, 10.463], [4.344, 8.947, 10.074], [1.615, 9.578, 12.707], [5.153, 6.782, 8.024], [8.458, 3.424, 8.163], [3.045, 5.798, 11.197], [2.932, 2.97, 9.078], [4.829, 0.754, 11.585], [5.375, 6.476, 6.426], [7.448, 6.313, 14.046], [8.534, 5.994, 7.923], [5.668, 9.038, 12.555], [9.028, 3.075, 6.665], [5.86, 1.368, 14.559], [9.733, 4.883, 10.118], [8.937, 9.77, 6.177], [0.583, 6.452, 11.805], [9.098, 7.178, 5.551], [3.725, 9.862, 5.572], [1.899, 6.135, 7.071], [9.002, 0.695, 12.706], [8.52, 4.809, 9.033], [6.023, 5.59, 13.704], [2.922, 4.879, 6.832], [5.168, 9.394, 6.196], [10.449, 7.977, 7.542], [10.03, 0.916, 11.44], [0.84, 8.941, 5.309], [6.323, 7.511, 10.013], [2.666, 10.427, 13.6], [0.748, 10.328, 11.514], [2.944, 4.198, 11.653], [6.382, 10.398, 5.763], [2.355, 1.893, 8.024], [1.975, 7.018, 11.025], [4.293, 2.169, 9.438], [6.604, 2.739, 15.043], [8.192, 1.866, 5.968], [5.095, 2.174, 10.811], [2.261, 3.598, 6.04], [1.684, 7.278, 9.448], [8.988, 4.465, 5.813], [9.638, 5.64, 11.566], [6.874, 6.263, 10.875], [3.958, 2.405, 22.266], [10.123, 0.693, 15.427], [2.67, 4.158, 22.636], [3.618, 7.196, 15.877], [1.293, 4.157, 21.166], [0.171, 9.408, 20.87], [7.951, 5.9, 20.675], [7.945, 9.402, 20.675], [0.283, 4.222, 15.248], [3.955, 9.405, 22.267], [4.024, 3.902, 18.478], [5.424, 5.906, 20.868], [5.109, 7.655, 22.687], [1.81, 7.59, 19.039], [2.697, 9.406, 20.683], [3.15, 5.708, 18.643], [10.085, 6.871, 15.103], [0.966, 5.7, 13.943], [6.488, 0.652, 18.96], [7.915, 7.654, 22.628], [9.5, 5.568, 17.687], [8.12, 8.719, 16.867], [1.292, 7.658, 21.168], [9.445, 2.912, 17.548], [2.664, 0.656, 22.638], [9.942, 8.943, 15.357], [6.918, 7.696, 19.076], [3.961, 5.905, 22.264], [3.539, 0.64, 17.575], [6.544, 4.157, 21.161], [2.73, 8.9, 16.382], [10.356, 7.658, 22.691], [5.111, 4.156, 22.689], [2.667, 7.658, 22.639], [4.406, 6.83, 17.697], [1.49, 4.173, 19.078], [9.204, 9.405, 22.259], [2.701, 5.909, 20.683], [0.173, 2.408, 20.87], [5.42, 9.408, 20.871], [6.657, 2.693, 16.672], [9.206, 2.407, 22.26], [2.13, 9.372, 18.239], [0.023, 1.105, 17.319], [5.107, 0.657, 22.691], [2.904, 2.296, 18.53], [7.914, 0.658, 22.624], [10.354, 0.656, 22.688], [6.839, 7.794, 15.449], [8.1, 9.009, 14.416], [7.917, 4.159, 22.637], [5.215, 8.88, 15.665], [6.537, 0.657, 21.159], [7.947, 2.414, 20.676], [7.65, 9.56, 18.594], [0.176, 5.908, 20.875], [10.358, 4.155, 22.69], [1.364, 0.706, 19.015], [1.29, 0.657, 21.166], [9.205, 5.904, 22.262], [8.924, 0.61, 18.441], [0.52, 9.005, 13.759], [6.54, 7.657, 21.158], [2.146, 5.692, 16.874], [0.592, 4.398, 17.298], [5.919, 4.085, 14.35], [0.374, 9.511, 17.246], [2.699, 2.403, 20.684], [7.734, 5.928, 18.484], [5.421, 2.408, 20.87], [7.638, 2.354, 18.37], [6.965, 4.171, 19.022], [2.447, 6.803, 14.338], [8.156, 2.94, 14.579], [5.112, 6.544, 14.639], [4.426, 3.404, 11.697], [7.097, 10.498, 13.26], [1.545, 2.518, 17.031], [3.919, 0.084, 15.376], [7.12, 6.122, 16.621], [10.162, 2.42, 13.847], [8.677, 5.113, 15.332]]}, "structure_after_r2SCAN": {"cell_angstrom": [10.5, 10.5, 28.0], "elements": "O O O O O O O O Si O Si O O O Si O Si O O Si O Si O O Si Si Si O O O Si O O O Si O Si O O O Si O O O O O O O O Si Si Si Si O Si O O O O Si O O Si O Si O Si O O O Si Si Hf O O Hf Hf O O O O Hf O O O O O Hf O Hf O O O O Hf O O Hf O Hf O Hf O O O O O O Hf O O O O Hf Hf Hf O Hf O O Hf O O O Hf O Hf O O O Hf Hf O O Hf O Hf O O O Hf O Hf O O O O O Ho O Ho O Ho Ho", "tags": "0010101011011011001010000001111001010101011010001010001011110011101010112121222212122121111211212112121222112222121121221121221221221121111212111111111111", "positions_angstrom": [[5.346, 7.885, 5.628], [6.791, 5.822, 6.029], [0.186, 2.367, 11.725], [0.037, 2.566, 6.844], [5.906, 5.772, 11.999], [3.437, 4.273, 8.263], [8.407, 6.668, 11.378], [1.665, 0.792, 5.876], [5.324, 9.749, 11.157], [9.159, 0.856, 10.02], [1.586, 2.216, 6.638], [7.144, 4.992, 9.869], [2.384, 8.356, 11.789], [2.336, 8.826, 7.374], [7.578, 0.833, 9.674], [2.2, 3.455, 10.408], [7.77, 0.373, 6.476], [4.191, 5.452, 6.004], [9.68, 4.826, 12.9], [1.474, 7.513, 7.851], [6.731, 2.12, 10.325], [8.383, 5.905, 6.298], [7.542, 0.557, 8.072], [5.347, 9.317, 7.824], [9.937, 8.491, 6.088], [5.214, 8.133, 8.939], [2.143, 9.734, 6.013], [2.181, 4.214, 12.999], [6.85, 10.111, 10.513], [4.376, 8.964, 10.074], [1.662, 9.59, 12.613], [5.153, 6.782, 8.024], [8.458, 3.424, 8.163], [3.097, 5.81, 11.15], [2.932, 2.97, 9.078], [4.848, 0.783, 11.539], [5.375, 6.476, 6.426], [7.474, 6.266, 13.916], [8.534, 5.994, 7.923], [5.676, 9.071, 12.548], [9.028, 3.075, 6.665], [5.948, 1.326, 14.438], [9.757, 4.878, 10.085], [8.937, 9.77, 6.177], [0.623, 6.459, 11.754], [9.098, 7.178, 5.551], [3.725, 9.862, 5.572], [1.899, 6.135, 7.071], [9.084, 0.705, 12.616], [8.52, 4.809, 9.033], [6.044, 5.548, 13.597], [2.922, 4.879, 6.832], [5.168, 9.394, 6.196], [10.449, 7.977, 7.542], [10.105, 0.937, 11.354], [0.84, 8.941, 5.309], [6.375, 7.548, 9.969], [2.702, 10.441, 13.507], [0.817, 10.345, 11.409], [3.004, 4.217, 11.621], [6.382, 10.398, 5.763], [2.355, 1.893, 8.024], [2.022, 7.022, 10.994], [4.311, 2.18, 9.406], [6.66, 2.714, 14.915], [8.192, 1.866, 5.968], [5.131, 2.198, 10.768], [2.261, 3.598, 6.04], [1.7, 7.275, 9.431], [8.988, 4.465, 5.813], [9.673, 5.656, 11.517], [6.907, 6.291, 10.824], [4.062, 2.35, 22.091], [10.122, 0.669, 15.293], [2.773, 4.103, 22.461], [3.651, 7.176, 15.73], [1.396, 4.102, 20.991], [0.274, 9.352, 20.694], [8.054, 5.845, 20.5], [8.048, 9.347, 20.5], [0.302, 4.193, 15.126], [4.059, 9.35, 22.091], [4.085, 3.869, 18.265], [5.527, 5.851, 20.693], [5.213, 7.6, 22.512], [1.867, 7.544, 18.862], [2.8, 9.35, 20.508], [3.207, 5.661, 18.456], [10.088, 6.854, 14.985], [1.005, 5.707, 13.872], [6.564, 0.6, 18.785], [8.018, 7.599, 22.452], [9.534, 5.499, 17.509], [8.194, 8.678, 16.697], [1.396, 7.603, 20.993], [9.526, 2.853, 17.422], [2.768, 0.6, 22.462], [9.973, 8.927, 15.22], [6.997, 7.649, 18.908], [4.064, 5.85, 22.089], [3.648, 0.629, 17.394], [6.647, 4.102, 20.986], [2.817, 8.905, 16.23], [10.459, 7.603, 22.516], [5.214, 4.101, 22.513], [2.77, 7.603, 22.464], [4.449, 6.827, 17.56], [1.566, 4.118, 18.91], [9.307, 9.35, 22.084], [2.804, 5.854, 20.507], [0.276, 2.352, 20.695], [5.523, 9.352, 20.696], [6.74, 2.668, 16.537], [9.309, 2.351, 22.084], [2.214, 9.325, 18.076], [0.098, 1.054, 17.167], [5.21, 0.602, 22.515], [2.984, 2.258, 18.343], [8.017, 0.603, 22.448], [10.457, 0.601, 22.512], [6.888, 7.766, 15.29], [8.139, 8.987, 14.258], [8.02, 4.104, 22.461], [5.273, 8.843, 15.53], [6.64, 0.602, 20.983], [8.051, 2.359, 20.5], [7.72, 9.511, 18.425], [0.279, 5.853, 20.7], [10.461, 4.1, 22.514], [1.465, 0.656, 18.843], [1.394, 0.602, 20.991], [9.308, 5.849, 22.086], [9.002, 0.545, 18.289], [0.551, 8.993, 13.626], [6.643, 7.602, 20.982], [2.19, 5.648, 16.689], [0.636, 4.336, 17.148], [5.94, 4.042, 14.229], [0.451, 9.468, 17.079], [2.802, 2.348, 20.509], [7.782, 5.876, 18.315], [5.524, 2.352, 20.695], [7.725, 2.299, 18.226], [7.045, 4.113, 18.859], [2.456, 6.872, 14.198], [8.198, 2.94, 14.432], [5.13, 6.497, 14.518], [4.485, 3.436, 11.65], [7.186, 10.5, 13.144], [1.606, 2.469, 16.857], [4.017, 0.05, 15.225], [7.162, 6.092, 16.469], [10.197, 2.407, 13.762], [8.717, 5.093, 15.202]]}, "notes_on_the_results": {"known_limit": "Where our DFT code holds a lanthanide's 4f shell in the core, it uses pslibrary's PAW files with an added f projector. That projector was set by agreement with VASP, so a repeat in VASP isn't wholly independent. "}, "run_times": ["melt and quench of 2 cells with the learned potential PET-MAD, 64 runs (154 atoms): 1,901 to 5,498 s each on 4 vCPUs (AMD EPYC, Intel Xeon).", "r²SCAN relaxation in our DFT code, 128 runs (154 atoms): 103 to 530 s each on 16 vCPUs (AMD EPYC, Intel Xeon).", "HSE06 single point in our DFT code, 4 runs (154 atoms): 610 to 1,066 s each on 16 vCPUs (AMD EPYC, Intel Xeon)."]}